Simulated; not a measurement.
{"material": "amorphous SiO₂/largely crystalline HfO₂ with an oxide layer of 50% Ta and 50% Tl", "family": "dipole layers between amorphous silica and largely crystalline hafnia", "design": {"dopant": "Tl", "codopant": "Ta", "share": 50}, "added_cations_1e14_per_cm2": {"Ta": 3.63, "Tl": 3.63}, "method": "Learned potentials made this structure. NEP89 quenched the two films, and PET-MAD relaxed them, and then, with every mass set to 25 u, melted the middle of the stack at 5000 K, held it at 3200 K for 4.5 ps, cooled it to 1400 K in 9 ps and then to 100 K, and relaxed it. r²SCAN at 500 eV (PAW, Γ point, dipole correction) then relaxed it for up to 12 steps, towards 0.12 eV/Å. Atoms tagged 0 stayed where the potentials put them, and those tagged 2 moved as one body. The undoped stacks' and crystalline oxides' values were calculated beforehand in the DFT code, with the same PAW files. A threshold shift is the vacuum step of a blank, which is the same stack with a layer of HfO₂, less this stack's.", "check_against_measurements": "This method missed its check: for six elements, differences between mean shifts were 0.32 V off, where 0.25 was allowed and predicting no change gives 0.44. That supports a large change's direction, and not its size. The other quantities are unchecked. No measured shift was compared for Tl.", "limits": "There is no silicon channel, gate metal or fixed charge, and the layer was put at the interface by hand. The potentials have no explicit long-range electrostatics. PET-MAD's energies favour large dipoles more than r²SCAN's do, so it probably exaggerates differences between layers. The slab's free faces can set its gap. The melt's height is fixed by an assumed volume for each oxide, which the added thickness mostly repeats.", "note": "This is one small glass. Its step scatters from glass to glass by 0.6 to 1.2 V, depending on the layer, so only the mean of many is a prediction. A state's shares are as the DFT code divides it among the atoms, and another division would give other shares.", "zero_of_the_shifts": "The blank only adds HfO₂ to HfO₂, which should shift nothing, yet its vacuum step lies 0.26 ± 0.05 V from that of the stack with no layer, for an unknown cause. So the zero of these shifts is unsure by about that much, and those from the blank were mostly more negative than the measured ones.", "threshold_shift_of_all_cells_V": {"mean": -0.627, "standard_error": 0.073, "cells": 128, "mean_from_the_stack_with_no_layer": -0.362}, "r2SCAN": {"vacuum_step_hafnia_less_silica_eV": -1.035, "slab_gap_eV": 3.649, "highest_filled_state_shares": {"O": 0.69, "Si": 0.01, "Hf": 0.02, "Tl": 0.26, "Ta": 0.01}, "lowest_empty_state_shares": {"O": 0.4, "Si": 0.14, "Hf": 0.02, "Tl": 0.39, "Ta": 0.04}, "threshold_shift_V": -0.136, "largest_force_left_eV_per_angstrom": 0.113, "dopants": {"Ta": {"effective_coordination_number": 4.96, "oxygen_bond_angstrom": 1.938, "share_of_its_oxygens_on_Si": 0.17, "share_of_its_oxygens_on_Hf": 0.72}, "Tl": {"effective_coordination_number": 4.49, "oxygen_bond_angstrom": 2.766, "share_of_its_oxygens_on_Si": 0.44, "share_of_its_oxygens_on_Hf": 0.5}}, "Si_O_Si_bridges": 45, "oxygens_on_one_Si": 6, "O_O_bonds": 0}, "structure_from_the_learned_potentials": {"cell_angstrom": [10.5, 10.5, 29.0], "elements": "O O O O O Si Si O O O O O O O Si O O Si O O O Si Si Si Si O O Si O O O Si O Si O O O O O O O Si O O O Si O Si O O Si Si O O Si O Si O O Si Si O O O Si O Si O O Si O Si Hf Hf Hf Hf Hf O O O O Hf O O Hf O Hf Hf Hf O O O O Hf O Hf O O O O O O O O O O O O O O O Hf Hf O Hf O Hf O O O Hf O Hf O O O O Hf O Hf O Hf Hf Hf O O O O O O O O O Hf Tl Tl O O O O O Ta O Ta O Ta Tl O Ta O O Tl O O", "tags": "11101111001111100001111010001011000001101101100001000001001011000110000121212121212221212211122211122221221121121221221211112211111121221221221111111111111111111111", "positions_angstrom": [[9.69, 8.521, 14.79], [3.276, 7.336, 10.112], [2.124, 4.483, 9.805], [6.349, 4.383, 5.546], [6.905, 9.08, 8.914], [6.206, 8.765, 12.613], [1.817, 3.493, 11.057], [5.242, 7.808, 11.72], [3.03, 7.819, 5.899], [0.044, 4.913, 8.277], [10.422, 0.448, 9.559], [7.528, 4.076, 11.683], [7.978, 0.642, 10.092], [5.07, 5.318, 11.033], [3.891, 0.242, 13.09], [4.617, 9.996, 6.067], [5.6, 1.878, 5.553], [1.66, 4.864, 8.333], [2.139, 3.711, 7.301], [0.395, 5.208, 15.883], [7.426, 9.143, 11.624], [5.928, 3.952, 11.383], [2.552, 8.624, 9.247], [7.954, 4.515, 5.811], [4.869, 6.826, 10.458], [3.749, 8.804, 8.248], [10.024, 2.492, 7.232], [2.183, 3.877, 5.68], [5.7, 2.904, 10.124], [4.959, 3.397, 7.626], [3.928, 0.783, 11.553], [9.374, 1.48, 10.279], [3.728, 3.622, 5.25], [8.817, 10.15, 5.947], [9.662, 0.844, 5.215], [1.021, 2.878, 5.085], [1.15, 9.013, 8.246], [3.214, 3.421, 11.82], [5.993, 6.794, 9.241], [2.187, 6.271, 7.738], [1.587, 1.925, 10.685], [3.856, 3.224, 13.288], [5.723, 0.973, 8.025], [9.266, 8.715, 9.787], [2.73, 9.764, 13.534], [6.803, 7.678, 8.098], [1.872, 5.429, 5.272], [10.202, 9.527, 8.729], [5.679, 7.827, 6.929], [5.414, 3.49, 12.885], [5.149, 3.364, 5.998], [10.038, 2.383, 5.605], [9.385, 9.998, 7.448], [8.171, 4.303, 7.426], [5.798, 0.552, 6.443], [5.377, 10.019, 13.237], [9.48, 3.697, 8.174], [8.848, 3.365, 5.065], [3.574, 1.629, 9.13], [4.233, 8.568, 6.734], [7.852, 9.538, 10.125], [9.241, 2.957, 9.574], [7.244, 10.468, 6.064], [8.555, 5.945, 5.294], [9.135, 7.288, 6.014], [0.669, 4.107, 11.992], [5.037, 2.249, 8.783], [8.223, 7.359, 7.372], [0.26, 7.228, 6.191], [1.817, 6.752, 6.227], [8.934, 8.699, 5.212], [2.841, 0.927, 10.38], [0.872, 1.347, 23.499], [4.913, 4.622, 19.756], [3.467, 3.098, 22.414], [10.271, 8.493, 19.85], [8.715, 6.597, 22.391], [3.641, 3.122, 20.333], [2.35, 4.846, 22.119], [9.223, 4.823, 18.2], [7.595, 4.848, 22.106], [4.351, 1.342, 19.599], [4.838, 3.102, 23.888], [7.28, 10.092, 23.924], [6.132, 1.346, 23.51], [8.889, 10.063, 20.26], [3.468, 6.599, 22.411], [9.567, 3.63, 16.111], [8.713, 10.097, 22.39], [2.024, 3.095, 23.935], [6.769, 7.988, 19.248], [1.581, 7.98, 19.195], [9.102, 8.422, 18.254], [6.132, 4.847, 23.508], [10.082, 3.097, 23.866], [0.876, 4.845, 23.501], [1.538, 5.441, 19.172], [6.788, 5.159, 19.203], [0.224, 3.055, 14.465], [4.877, 1.354, 21.929], [4.877, 8.348, 21.927], [7.281, 6.597, 23.922], [2.022, 6.598, 23.928], [3.868, 8.305, 18.125], [7.596, 8.347, 22.103], [10.124, 1.351, 21.909], [8.815, 3.15, 20.254], [6.807, 7.096, 16.674], [10.125, 8.351, 21.911], [1.221, 9.001, 16.548], [5.723, 2.784, 19.007], [6.134, 8.345, 23.506], [8.026, 6.571, 18.268], [7.28, 3.098, 23.924], [0.876, 8.348, 23.499], [3.993, 6.606, 20.206], [3.465, 10.1, 22.41], [4.836, 10.1, 23.882], [7.602, 3.629, 16.638], [2.021, 10.098, 23.932], [2.277, 9.691, 18.132], [9.276, 6.627, 20.167], [7.603, 3.308, 18.554], [8.109, 1.3, 18.519], [10.083, 6.598, 23.865], [4.836, 6.599, 23.887], [0.849, 2.904, 19.904], [4.953, 8.513, 19.824], [2.207, 6.713, 16.643], [1.071, 4.807, 14.0], [3.053, 4.271, 14.208], [10.41, 4.621, 19.853], [8.713, 3.098, 22.391], [10.077, 1.521, 19.44], [2.349, 1.35, 22.116], [10.124, 4.846, 21.913], [10.138, 2.374, 17.492], [2.351, 8.351, 22.118], [4.875, 4.852, 21.928], [0.694, 10.361, 19.175], [10.08, 10.103, 23.864], [7.596, 1.347, 22.113], [3.503, 10.016, 20.278], [7.618, 9.883, 18.552], [6.277, 1.804, 15.513], [3.953, 7.315, 14.783], [9.528, 5.203, 13.479], [2.369, 9.87, 10.253], [1.285, 6.916, 14.137], [8.254, 2.85, 14.31], [7.537, 9.734, 16.46], [9.022, 3.534, 12.815], [5.817, 10.374, 19.304], [7.888, 8.149, 15.541], [9.53, 1.859, 11.838], [2.817, 6.501, 18.376], [0.592, 8.612, 12.406], [6.874, 8.046, 13.914], [0.467, 7.326, 15.793], [3.798, 1.697, 13.904], [4.104, 5.168, 18.05], [0.761, 0.519, 14.813], [3.301, 0.892, 18.005], [9.158, 6.814, 16.404]]}, "structure_after_r2SCAN": {"cell_angstrom": [10.5, 10.5, 29.0], "elements": "O O O O O Si Si O O O O O O O Si O O Si O O O Si Si Si Si O O Si O O O Si O Si O O O O O O O Si O O O Si O Si O O Si Si O O Si O Si O O Si Si O O O Si O Si O O Si O Si Hf Hf Hf Hf Hf O O O O Hf O O Hf O Hf Hf Hf O O O O Hf O Hf O O O O O O O O O O O O O O O Hf Hf O Hf O Hf O O O Hf O Hf O O O O Hf O Hf O Hf Hf Hf O O O O O O O O O Hf Tl Tl O O O O O Ta O Ta O Ta Tl O Ta O O Tl O O", "tags": "11101111001111100001111010001011000001101101100001000001001011000110000121212121212221212211122211122221221121121221221211112211111121221221221111111111111111111111", "positions_angstrom": [[9.552, 8.494, 14.76], [3.247, 7.318, 10.087], [2.104, 4.485, 9.811], [6.349, 4.383, 5.546], [6.899, 9.079, 8.908], [6.155, 8.765, 12.581], [1.79, 3.498, 11.064], [5.197, 7.825, 11.674], [3.03, 7.819, 5.899], [0.044, 4.913, 8.277], [10.422, 0.452, 9.548], [7.503, 4.04, 11.647], [7.975, 0.639, 10.07], [5.054, 5.314, 11.01], [3.861, 0.267, 13.071], [4.617, 9.996, 6.067], [5.6, 1.878, 5.553], [1.66, 4.864, 8.333], [2.139, 3.711, 7.301], [0.277, 5.196, 15.869], [7.393, 9.151, 11.616], [5.897, 3.946, 11.372], [2.547, 8.624, 9.241], [7.954, 4.515, 5.811], [4.846, 6.82, 10.432], [3.749, 8.804, 8.248], [10.024, 2.492, 7.232], [2.183, 3.877, 5.68], [5.665, 2.889, 10.125], [4.959, 3.397, 7.626], [3.913, 0.819, 11.54], [9.369, 1.472, 10.274], [3.728, 3.622, 5.25], [8.817, 10.15, 5.947], [9.662, 0.844, 5.215], [1.021, 2.878, 5.085], [1.15, 9.013, 8.246], [3.178, 3.451, 11.837], [5.988, 6.787, 9.229], [2.187, 6.271, 7.738], [1.578, 1.933, 10.68], [3.827, 3.25, 13.298], [5.723, 0.973, 8.025], [9.261, 8.718, 9.786], [2.691, 9.796, 13.506], [6.803, 7.678, 8.098], [1.872, 5.429, 5.272], [10.202, 9.527, 8.729], [5.679, 7.827, 6.929], [5.382, 3.508, 12.878], [5.149, 3.364, 5.998], [10.038, 2.383, 5.605], [9.385, 9.998, 7.448], [8.171, 4.303, 7.426], [5.798, 0.552, 6.443], [5.342, 10.032, 13.2], [9.48, 3.697, 8.174], [8.848, 3.365, 5.065], [3.553, 1.626, 9.102], [4.233, 8.568, 6.734], [7.846, 9.535, 10.122], [9.246, 2.955, 9.574], [7.244, 10.468, 6.064], [8.555, 5.945, 5.294], [9.135, 7.288, 6.014], [0.63, 4.086, 11.999], [5.02, 2.243, 8.778], [8.223, 7.359, 7.372], [0.26, 7.228, 6.191], [1.817, 6.752, 6.227], [8.934, 8.699, 5.212], [2.83, 0.937, 10.365], [0.628, 1.312, 23.481], [4.699, 4.579, 19.734], [3.222, 3.063, 22.396], [10.043, 8.47, 19.838], [8.47, 6.562, 22.373], [3.421, 3.087, 20.313], [2.106, 4.811, 22.101], [9.017, 4.784, 18.162], [7.351, 4.813, 22.088], [4.137, 1.316, 19.578], [4.593, 3.067, 23.87], [7.035, 10.057, 23.906], [5.887, 1.311, 23.492], [8.647, 10.028, 20.245], [3.223, 6.564, 22.393], [9.435, 3.606, 16.104], [8.468, 10.062, 22.372], [1.779, 3.06, 23.917], [6.545, 7.958, 19.207], [1.36, 7.953, 19.205], [8.887, 8.396, 18.244], [5.888, 4.812, 23.49], [9.837, 3.062, 23.848], [0.632, 4.81, 23.483], [1.27, 5.421, 19.121], [6.567, 5.118, 19.153], [0.164, 3.045, 14.474], [4.632, 1.319, 21.911], [4.633, 8.313, 21.909], [7.036, 6.562, 23.904], [1.778, 6.563, 23.91], [3.66, 8.28, 18.128], [7.352, 8.312, 22.085], [9.88, 1.316, 21.891], [8.568, 3.119, 20.223], [6.653, 7.036, 16.619], [9.88, 8.316, 21.893], [1.033, 8.983, 16.56], [5.508, 2.749, 18.985], [5.889, 8.31, 23.488], [7.813, 6.535, 18.248], [7.036, 3.064, 23.906], [0.631, 8.313, 23.481], [3.761, 6.572, 20.194], [3.221, 10.066, 22.392], [4.592, 10.066, 23.864], [7.454, 3.568, 16.587], [1.777, 10.063, 23.914], [2.072, 9.666, 18.163], [9.034, 6.594, 20.151], [7.382, 3.262, 18.506], [7.91, 1.261, 18.482], [9.838, 6.564, 23.847], [4.592, 6.564, 23.869], [0.6, 2.882, 19.911], [4.744, 8.493, 19.814], [2.052, 6.721, 16.644], [1.013, 4.793, 14.014], [3.018, 4.294, 14.22], [10.167, 4.595, 19.841], [8.469, 3.063, 22.373], [9.857, 1.485, 19.432], [2.104, 1.315, 22.098], [9.88, 4.811, 21.895], [9.972, 2.327, 17.458], [2.107, 8.316, 22.1], [4.63, 4.817, 21.91], [0.475, 10.324, 19.197], [9.836, 10.068, 23.846], [7.351, 1.312, 22.095], [3.278, 9.985, 20.258], [7.403, 9.853, 18.525], [6.248, 1.692, 15.403], [3.905, 7.25, 14.864], [9.456, 5.17, 13.473], [2.384, 9.875, 10.239], [1.184, 6.897, 14.122], [8.195, 2.797, 14.275], [7.36, 9.69, 16.43], [8.982, 3.503, 12.8], [5.608, 10.344, 19.301], [7.762, 8.117, 15.521], [9.524, 1.826, 11.836], [2.6, 6.47, 18.392], [0.607, 8.692, 12.418], [6.776, 8.001, 13.874], [0.324, 7.305, 15.773], [3.769, 1.716, 13.895], [3.868, 5.117, 18.048], [0.674, 0.546, 14.82], [3.078, 0.867, 17.995], [9.025, 6.791, 16.4]]}, "run_times": ["melt and quench of 2 cells with the learned potential PET-MAD, 64 runs (164 atoms): 2,117 to 5,622 s each on 4 vCPUs (AMD EPYC, Intel Xeon).", "r²SCAN relaxation, 128 runs (164 atoms): 115 to 777 s each on 16 vCPUs (AMD EPYC, Intel Xeon).", "HSE06 single point, 4 runs (164 atoms): 643 to 810 s each on 16 vCPUs (AMD EPYC)."]}